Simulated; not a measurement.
{"formula": "VIrCuGa", "space_group": "F-43m", "property": "refractive index and optical absorption", "method": {"name": "r²SCAN by independent particles, moved to HSE06's gap, without excitons, local fields, phonons or spin–orbit coupling", "program": "dft", "known_error": "In our tests on 54 crystals with direct gaps over 1.2 eV, it missed the refractive index measured below the gap by 3% on average, while Abbe numbers were about a quarter too high, and absorption near the edge was often only half the measured."}, "notes": ["If p, d or f levels of Ir form a band edge, spin–orbit coupling mixes them, which can brighten a weak or forbidden transition, though not one that parity forbids.", "The onsets share the error of HSE06's gap. In our tests on nine compounds of Pd, Pt or Ir without moments, none an oxide, fluoride or chloride, HSE06 missed the measured gap by 0.3 eV on average, either way.", "Coordinates of k are in the reciprocal axes of the conventional cell.", "The remaining notes are on the crystal's structure and ground state.", "In an intermetallic compound, boride, carbide or silicide of a transition metal, the gap in r²SCAN can be too wide as well as too narrow."], "caution": "Some of these results are doubtful; see the notes after them.", "values": {"refractive_index_at_long_wavelengths": 5.64, "electronic_permittivity": 31.8, "refractive_index_at_589_nm": 3.03, "abbe_number": null, "onset_of_direct_absorption_at_1_per_μm_eV": 1.12, "onset_above_band_gap_eV": 0.3, "onset_of_direct_absorption_at_10_per_μm_eV": 1.15, "direct_absorption_at_589_nm_per_μm": 80, "efficiency_of_an_ideal_solar_cell_0.5_μm_thick_by_direct_absorption_percent": 21.4}, "structure": {"cell": {"a": 5.973}, "sites": [["V", "4a", 0, 0, 0], ["Ir", "4c", 0.25, 0.25, 0.25], ["Cu", "4d", 0.75, 0.75, 0.75], ["Ga", "4b", 0.5, 0.5, 0.5]], "relaxed_in": "r²SCAN", "starting_structure": "a calculated one from the Alexandria database"}, "ground_state": {"method": "r²SCAN", "program": "dft", "energy_above_hull_meV_per_atom": 74, "magnetic_order": "none"}, "notes_on_the_results": {"notes": ["Every transition is moved up by 0.38 eV, which makes the least direct gap 1.12 eV, as in HSE06. The band gap in HSE06 is 0.82 eV, and without phonons nothing is absorbed between the two.", "The transition across r²SCAN's least direct gap, at a point near k = (0.6, 0.6, 0), is weak: its Kane energy 2|p|²/m is 0.07 eV, as a mean over polarisations. The first transition at that point whose mean Kane energy is 1 eV or more lies 1.90 eV higher. But absorption is strong just above that gap, so the transition across the least direct gap doesn't describe the edge.", "Up to 8 eV, the mean ε₂, smoothed by 0.1 eV, has peaks of 57 at 1.6 eV and 27 at 3.9 eV.", "Light of 589 nm lies above the direct gap, so the index there is the real part of a complex one, which we haven't tested and which can change fast with the wavelength. The index doesn't rise from 656 nm to 486, where it is 4.41 and 3.18, so it has no Abbe number.", "Sunlight (AM1.5G) offers 53.2 mA/cm² above the band gap of 0.82 eV, of which a film 500 nm thick on a mirror, with no reflection at its front, absorbs 43.7 by direct transitions. With only the radiative loss of a perfect absorber with that gap, a film's efficiency would be 21.4%.", "Spin–orbit coupling, which is left out, narrows the least direct gap by 0.15 eV, and may move the onsets by as much."]}, "run_times": {"this_property": ["HSE06 single point with band energies (4 atoms, 7×7×7 k-mesh, bands at 5 k-points): 17 s on 16 vCPUs (AMD EPYC).", "r²SCAN single point with independent-particle optics (4 atoms, 10×10×10 k-mesh, 54 bands, k·p interpolation between the k-points): 15 s on 4 vCPUs (AMD EPYC).", "r²SCAN single point with independent-particle optics (4 atoms, 10×10×10 k-mesh, 1 k-point for the optics, 16 empty bands): 8 s on 4 vCPUs (AMD EPYC).", "Together these used 6.1 vCPU-minutes."]}}